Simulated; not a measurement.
{"formula": "Na2AuNpO6", "space_group": "C2/m", "property": "Mössbauer parameters", "of": {"nucleus": "237Np"}, "method": {"name": "r²SCAN", "program": "dft", "known_error": "In our tests its isomer shifts missed 6 measured ones by 6 mm/s on average, of a range of 92."}, "notes": ["The parameters are for atoms at rest. They are calculated with harder PAW data than usual. Velocities are for the γ ray of 59.54 keV. The coupling is eQVzz, for the ground level's tabulated quadrupole moment Q of +3886 mb (Stone, IAEA, INDC(NDS)-0833, 2021).", "The isomer shift is against NpAl₂, from the density at the nucleus by a straight line that is fitted to the measured shifts of 6 sites. So few sites, of which only one is in a metal, make the known error itself unsure. The one of Np(VI) was missed by 16 mm/s when it was left out of the fit. We haven't compared this nucleus's calculated couplings with measured ones.", "Spin–orbit coupling is left out, which can move the gradients at and beside Au and Np. In our tests it moved some heavy elements' by next to nothing, and Bi's in Bi₂Se₃ by over half.", "The remaining notes are on the crystal's structure and ground state.", "Where empty 5f levels set the gap, that in r²SCAN can be far narrower than a hybrid functional's, and we haven't tested it against measurement."], "structure": {"cell": {"a": 11.115, "b": 5.623, "c": 5.058, "beta": 116.31}, "sites": [["Na", "4i", 0.2448, 0, 0.6817], ["Au", "2a", 0, 0, 0], ["Np", "2d", 0, 0.5, 0.5], ["O", "4i", 0.3342, 0, 0.1845], ["O", "8j", 0.0798, 0.2399, 0.3169]], "relaxed_in": "r²SCAN", "starting_structure": "a calculated one from the Alexandria database"}, "values": {"sites": {"Np": {"isomer_shift_mm_per_s": -79, "quadrupole_coupling_mm_per_s": null}}}, "ground_state": {"method": "r²SCAN", "program": "dft", "energy_above_hull_meV_per_atom": 31, "magnetic_order": "none"}, "notes_on_the_results": {"notes": ["At Np the calculation gives a quadrupole coupling eQVzz of +243.98 mm/s, from Vzz = +125 towards a neighbouring O and η = 0.08, with Vzz in 10²¹ V/m².", "No quadrupole coupling is given as a value, since the f shell may be partly filled, and this calculation can't be relied on for which of its orbitals are filled."]}, "run_times": {"this_property": ["r²SCAN single point with electric field gradients (10 atoms, 256 k-points, 800 eV cutoff): 61 s on 4 vCPUs (Intel Xeon)."]}}